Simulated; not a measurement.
{"formula": "CaGa4O7", "space_group": "Pmn2_1", "property": "band gap under pressure", "method": {"name": "r²SCAN, from cells of slightly less and more volume with the shape and atoms relaxed, at 0 K", "program": "dft", "known_error": "In our tests of r²SCAN on nine mostly stiff crystals without moments, the gap's dE/d ln V was on average 1.0 eV from the measured one and its dE/dP 7 meV per GPa, though a soft crystal's error per GPa can be many times that."}, "notes": ["The remaining notes are on the crystal's structure and ground state.", "The gap in r²SCAN is typically 20 to 30% too narrow, by our tests."], "caution": "The crystal's structure or ground state is in some doubt; see the notes after the results.", "values": {"gap_slope_with_pressure_meV_per_GPa": null, "gap_slope_with_log_volume_eV": null, "least_direct_gap_slope_with_log_volume_eV": null, "hydrostatic_bulk_modulus_GPa": null}, "structure": {"cell": {"a": 13.138, "b": 5.233, "c": 4.945}, "sites": [["Ca", "2a", 0, 0.057, 0], ["Ga", "4b", 0.1176, 0.6608, 0.462], ["Ga", "4b", 0.2483, 0.1752, 0.4467], ["O", "2a", 0, 0.802, 0.3426], ["O", "4b", 0.124, 0.7597, 0.8193], ["O", "4b", 0.129, 0.3279, 0.3617], ["O", "4b", 0.23, 0.8387, 0.3195]], "relaxed_in": "r²SCAN", "starting_structure": "a calculated one from the Alexandria database"}, "ground_state": {"method": "r²SCAN", "program": "dft", "energy_above_hull_meV_per_atom": 109, "band_gap_eV": 3.36, "magnetic_order": "none"}, "notes_on_the_results": {"notes": ["Under pressure the structure rearranges, with atoms moving by up to 0.13 Å, so the numbers that follow may be far off, and don't count as results. With 2% less and more volume (steps of 0.02 in ln V), and the shape and atoms relaxed, the pressure changes by +0.41 and −0.31 GPa, which is a bulk modulus of 18.1 GPa. Each 1% of volume changes a by 0.20%, b by 0.51% and c by 0.28%. The r²SCAN gap changes by −50 meV when squeezed and by +47 meV when stretched, so dE/d ln V is 2.41 eV and dE/dP is −133.1 meV per GPa. The least direct gap changes by −46 meV when squeezed and by +43 meV when stretched, so its dE/d ln V is 2.22 eV and its dE/dP is −122.8 meV per GPa.", "The remaining notes are on the crystal's structure and ground state.", "The crystal lies 109 meV per atom above another structure of this formula, a measured one (COD 2002230) in space group C2/c."]}, "run_times": {"this_property": ["r²SCAN relaxation in a fixed cell, 6 runs (24 atoms, 120 k-points): from 18 s (2 steps) to 47 s (5 steps) on 16 vCPUs, summing to 3.7 min.", "r²SCAN single point with band energies, 3 runs (24 atoms, 32 k-points, bands at 34 k-points): 10 to 13 s each on 16 vCPUs (AMD EPYC), summing to 35 s.", "Together these used 68 vCPU-minutes."]}}